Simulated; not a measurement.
{"formula": "CeCoOs", "space_group": "Imma", "property": "magnetic ground state among collinear orders", "method": {"name": "r²SCAN", "program": "dft", "known_error": "On compounds of Ce, Yb and the actinides in our tests, it told rightly whether a magnet has a net moment or is an antiferromagnet in 29 of 41, and gave moments to 30 of 43 that have no magnetic order. Its competing phases and elements may have used any of our builds. Put on one zero, their energies agreed within 0.13 meV per atom in nine of ten, but about one magnetic run in fifty ended in another state."}, "notes": ["The moments are spins alone, and a site's is that within a sphere whose radius is about 0.4 of its atom's shortest bond.", "The values with spin–orbit coupling rest on a further run, with no atom moved and the spins started along c. All the others leave it out.", "Moments that are too large can reverse the polarisation's sign, as they do in iron.", "r²SCAN leaves the 4f electron of trivalent Ce at the Fermi level, which can make an insulator a metal. A partly filled 4f shell has several states in r²SCAN, and a calculation can end in one that is up to 0.1 eV per atom above the lowest. r²SCAN puts the magnetic metals Cr, Fe and Co too low in energy beside many of their compounds, so one that has been made can seem unstable, most of all where that element is among its competing phases.", "In our tests r²SCAN made most magnetic metals' net moments too large, a few by over half. A weak moment can be several times too large, and even a large one may not be real.", "The moment on Ce is the spin alone, without the orbital moment, which opposes the spin and is usually larger."], "caution": "Some of these results are doubtful; see the notes after them.", "values": {"magnetic_order": "ferrimagnetic", "kind_of_order_is_decided_in_this_method": true, "net_moment_μB_per_formula_unit": 0.76, "magnetisation_T": 0.18, "site_moments_μB": {"Ce": -0.6, "Co": 1.49, "Os": 0.2}, "spin_polarisation_at_fermi_level_percent": -34, "with_spin_orbit": {"sizes_of_spin_moments_μB": {"Ce": 0.55, "Co": 1.48, "Os": 0.19}, "net_spin_moment_μB_per_formula_unit": 0.8}, "without_it_on_the_same_k_points": {"sizes_of_spin_moments_μB": {"Ce": 0.59, "Co": 1.49, "Os": 0.2}, "net_spin_moment_μB_per_formula_unit": 0.76}, "list_of_orders": [{"order": "the ground state's order (spins opposed in none of the Co–Co pairs at 2.58 Å, none at 4.60 Å and all of the Ce–Co pairs at 3.03 Å)", "energy_meV_per_magnetic_atom": 0}, {"order": "spins opposed in all of the Co–Co pairs at 2.58 Å and all at 4.60 Å (no moment on Ce)", "energy_meV_per_magnetic_atom": 24}, {"order": "spins opposed in none of the Co–Co pairs at 2.58 Å, half at 4.60 Å and half of the Ce–Co pairs at 3.03 Å (0.2 μB on Ce)", "energy_meV_per_magnetic_atom": 26}]}, "structure": {"cell": {"a": 5.167, "b": 5.158, "c": 7.611}, "sites": [["Ce", "4e", 0, 0.25, 0.621], ["Co", "4a", 0, 0, 0], ["Os", "4c", 0.25, 0.25, 0.25]], "relaxed_in": "r²SCAN", "starting_structure": "a calculated one from the Alexandria database"}, "ground_state": {"method": "r²SCAN", "program": "dft", "energy_above_hull_meV_per_atom": 18}, "notes_on_the_results": {"notes": ["By their coarse meshes of k-points, the list's energies can be several meV off.", "The polarisation is averaged over about 0.1 eV, and is negative since it favours the minority spin.", "Spins are parallel out to 2.58 Å, and opposed in all of the Ce–Co pairs at 3.03 Å and in all at 3.16 Å.", "This is the lowest state found from 15 collinear starts. The list's distances and energies, per Ce or Co atom, are from rougher runs with fewer k-points, on the structure relaxed from parallel spins. Some spins of a parallel start turned over by themselves, so there is no relaxed parallel state to compare with. The list leaves out further states, from +32 up."]}}